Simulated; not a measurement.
{"formula": "Al4Sb3As", "space_group": "P-43m", "property": "a dopant's or impurity's charge states, levels and formation energy", "of": {"defect": "Be on Al's site"}, "series": ["Guests on Al's site in Al4Sb3As (P-43m)", "Be on Al's site in different crystals"], "results": {"r²SCAN+rVV10": {"method": {"name": "r²SCAN+rVV10 supercell at one k-point, searched from several starting structures in PBEsol, corrected for its size, and set against HSE06's band edges, with the energies of the states that are stable or nearly so from a larger supercell of 96 atoms at four k-points", "program": "VASP 6.6.1 for the supercells and the alignment of the band edges, and our DFT code for the host's permittivities, gap in HSE06 and competing phases, with our own scripts for the search, the relaxations and the size correction", "known_error": "As it's run here, 23 levels of single acceptors were 0.20 eV from measured ones on average, or 48% of their mean depth, and mostly too deep. It gave no value for 1 more, which may be the harder ones. The tests of the method as it's run here weren't blind: the calculation, and our rules for which values count, were refined after results on those cases had been seen, though nothing was fitted to them. With earlier builds and no larger supercell, a blind test missed our pass mark on 15 acceptors, whose depths were 0.20 eV from measured ones on average (75% of the mean depth), and mostly too large. Formation energies were checked only for 8 interstitial 3d metals in Si, and were 0.43 eV (16%) from measured ones on average, and mostly too low.", "formation_energies": "They are VASP's, all raised by 0.04 eV, which is our DFT code's difference from it on single points at a charge of −1, each with its own elements. That is because VASP's PAW files here are lighter."}, "values": {"host_band_gap_in_HSE06_eV": 1.42, "stable_charges": [0, -1], "transition_levels": [{"charges": "0/-1", "rests_on": "a hydrogen-like model with r²SCAN's band mass", "above_valence_band_eV": 0.06, "below_conduction_band_eV": 1.36, "kind": "shallow acceptor"}], "formation_energy_with_fermi_level_at_valence_band_top_eV": {"0": 0.97, "-1": 1.03}, "formation_energy_with_fermi_level_in_mid_gap_eV": 0.31, "growth_for_these_energies": {"favours_the_defect": "most", "chemical_potentials_from_elements_at_0_K_eV": {"Be": 0.0, "Al": -0.48}, "in_equilibrium_with": ["the phases into which the crystal would decompose, in its place", "elemental Be", "elemental Sb", "solid AlSb from the Materials Project"]}}, "bader_charges": {"method": "Bader's partition of r²SCAN+rVV10's density in our DFT code, on VASP's structures and spins, in units of e. They are usually much smaller than formal charges.", "by_the_cell's_charge": {"−1": {"guest": 1.51, "atom_that_it_replaces": 1.91, "nearest_neighbours": [{"element": "Sb", "count": 3, "mean_charge": -1.86, "in_the_perfect_crystal": -1.87}, {"element": "As", "count": 1, "mean_charge": -2.04, "in_the_perfect_crystal": -2.03}]}}}, "second_code": {"method": "Our DFT code repeated the stable states in r²SCAN+rVV10 as single points on VASP's structures and spins, with its own PAW files and its own energies of the elements. It then searched each for a lower electronic state, with the spin free and the atoms held. The structures, the band edges, any change in a larger supercell and any hydrogen-like estimate are taken from the first calculation, so those aren't checked.", "formation_energy_from_the_elements_in_mid_gap": {"VASP_eV": 0.76, "dft_eV": 0.79, "difference_as_percent": 4.9}, "search_by_charge": {"−1": "It found no state more than 0.05 eV lower."}}}, "HSE06": {"method": {"name": "HSE06 supercell at one k-point, with the atoms relaxed from where r²SCAN+rVV10 left them after a search in PBEsol, and corrected for its size, with r²SCAN+rVV10's changes of energy in a larger supercell of 96 atoms at four k-points", "program": "Our DFT code, after the semilocal runs in VASP 6.6.1, with our own scripts for the search, the relaxations and the size correction", "known_error": "As it's run here, 22 levels of single acceptors were 0.12 eV from measured ones on average, or 29% of their mean depth. It gave no value for 2 more, which may be the harder ones. The tests of the method as it's run here weren't blind: the calculation, and our rules for which values count, were refined after results on those cases had been seen, though nothing was fitted to them."}, "values": {"host_band_gap_eV": 1.42, "stable_charges": [0, -1], "transition_levels": [{"charges": "0/-1", "rests_on": "a hydrogen-like model with r²SCAN's band mass", "above_valence_band_eV": 0.06, "below_conduction_band_eV": 1.37, "kind": "shallow acceptor"}]}}, "DD-RSH-CAM": {"method": {"name": "DD-RSH-CAM supercell at one k-point, with the atoms relaxed from where r²SCAN+rVV10 left them after a search in PBEsol, and corrected for its size, with r²SCAN+rVV10's changes of energy in a larger supercell of 96 atoms at four k-points", "program": "Our DFT code, after the semilocal runs in VASP 6.6.1, with our own scripts for the search, the relaxations and the size correction", "known_error": "As it's run here, 20 levels of single acceptors were 0.53 eV from measured ones on average, or 122% of their mean depth, and mostly too deep. We count that as a miss. It gave no value for 4 more, which may be the harder ones. The tests of the method as it's run here weren't blind: the calculation, and our rules for which values count, were refined after results on those cases had been seen, though nothing was fitted to them."}, "values": {"host_band_gap_eV": 1.47, "stable_charges": [0, -1], "transition_levels": [{"charges": "0/-1", "rests_on": "a hydrogen-like model with r²SCAN's band mass", "above_valence_band_eV": 0.06, "below_conduction_band_eV": 1.41, "kind": "shallow acceptor"}]}}}, "agreement": "The functionals r²SCAN+rVV10, HSE06 and DD-RSH-CAM agree that this defect can turn negative (an acceptor level), and that it is stable at a charge of 0 and −1. A level counts here however deep it is, and needn't dope the crystal. The one level that can be compared is (0/−1): r²SCAN+rVV10, HSE06 and DD-RSH-CAM make it shallow by the same hydrogen-like model, and differ by under 1% of the gap. These results aren't independent: the hybrids start from r²SCAN+rVV10's structures and spins, or from each other's, and try no other charge, and r²SCAN+rVV10 takes HSE06's band edges.", "formation_energy_from_the_elements_in_mid_gap": {"about": "The guest comes from its element at 0 K, and any atom that it replaces returns to its own, so no compound limits their chemical potentials. The Fermi level is in the middle of HSE06's gap, and each method has its own lowest charge there. The elements have r²SCAN's structures and magnetic orders in each method, but for weak moments and moves worth under 0.05 eV, and any change that r²SCAN found in a larger supercell is added in each. Unless it's noted otherwise, the r²SCAN and rev-vdW-DF2 values are VASP's, shifted by our DFT code's difference from it on single points in r²SCAN. The HSE06 value comes from the same code and supercells as its levels, with no dispersion forces. The rev-vdW-DF2 value comes from single points in VASP on r²SCAN's structures and spins, at each charge within 0.5 eV of the lowest in r²SCAN. HSE06's and rev-vdW-DF2's formation energies haven't been checked against measurements.", "r²SCAN+rVV10": {"program": "VASP, shifted towards our DFT code", "charge": -1, "energy_eV": 0.79}, "HSE06": {"program": "our DFT code", "charge": -1, "energy_eV": 0.75, "by_charge_with_fermi_level_at_valence_band_top_eV": {"−1": 1.47}}, "rev-vdW-DF2": {"program": "VASP, shifted towards our DFT code", "charge": -1, "energy_eV": 0.62}, "agreement": {"on_the_sign": "they agree", "spread_eV": 0.17, "spread_as_percent_of_the_mean_size": 24}}, "explaining_quantities": {"about": "These are for the first supercell, and the charges that came out stable, except those whose energy is only an estimate. Each functional relaxes from the last one's structure, and stops once it's predicted to gain under 8 meV more (16 in r²SCAN, after its first step), so distances may be a few hundredths of an Å off its own minimum, or still the last one's. One k-point can split bonds that should be equal, by as much as 6% for a soft centre in a narrow gap, and so a splitting of that size doesn't show a real distortion. A guest's move off its site may be false too. Orbitals are Kohn–Sham ones at the supercell's one k-point, which misses the band edges, and count from that functional's own valence-band top with no correction for the cell's charge, so they aren't transition levels. The nearest atoms needn't all be bonded.", "host_band_edges_on_r²SCAN+rVV10's_structure_with_the_mean_potentials_aligned": {"r²SCAN+rVV10": {"valence_band_top_eV": 0.0, "conduction_band_bottom_eV": 1.13}, "HSE06": {"valence_band_top_eV": -0.26, "conduction_band_bottom_eV": 1.17}}, "host_static_permittivity_in_r²SCAN_principal_values": [11.3, 11.3, 11.3], "r²SCAN+rVV10": {"moments_and_shares": "within VASP's atomic spheres", "nearest_atoms_of_the_replaced_atom_Å": {"As": [2.51], "Sb": [2.65, 2.65, 2.65]}, "by_charge": {"-1": {"no_atom_moved_in_this_functional": true, "nearest_atoms_Å": {"As": [2.33], "Sb": [2.46, 2.46, 2.46]}, "guest_off_its_site_Å": 0.01, "largest_move_of_a_host_atom_Å": 0.2, "the_cell's_moment_μB": 0, "highest_filled_orbital": {"eV": -0.37, "percent_on_the_guest": 2}, "lowest_empty_orbital": {"eV": 1.7, "percent_on_the_guest": 1}}}}, "HSE06": {"moments_and_shares": "Hirshfeld's and Voronoi's, in our DFT code", "nearest_atoms_of_the_replaced_atom_Å": {"As": [2.51], "Sb": [2.65, 2.65, 2.65]}, "by_charge": {"-1": {"no_atom_moved_in_this_functional": true, "nearest_atoms_Å": {"As": [2.33], "Sb": [2.46, 2.46, 2.46]}, "guest_off_its_site_Å": 0.01, "largest_move_of_a_host_atom_Å": 0.2, "the_cell's_moment_μB": 0, "highest_filled_orbital": {"eV": -0.41, "percent_on_the_guest": 2}, "lowest_empty_orbital": {"eV": 2.04, "percent_on_the_guest": 1}}}}, "DD-RSH-CAM": {"moments_and_shares": "Hirshfeld's and Voronoi's, in our DFT code", "nearest_atoms_of_the_replaced_atom_Å": {"As": [2.51], "Sb": [2.65, 2.65, 2.65]}, "by_charge": {"-1": {"no_atom_moved_in_this_functional": true, "nearest_atoms_Å": {"As": [2.33], "Sb": [2.46, 2.46, 2.46]}, "guest_off_its_site_Å": 0.01, "largest_move_of_a_host_atom_Å": 0.2, "the_cell's_moment_μB": 0, "highest_filled_orbital": {"eV": -0.4, "percent_on_the_guest": 2}, "lowest_empty_orbital": {"eV": 2.08, "percent_on_the_guest": 1}}}}}, "structure": {"host": {"relaxed_in": "r²SCAN+rVV10", "relaxed_by": "our DFT code", "cell": {"a": 6.035}, "sites": [["Al", "4e", 0.2401, 0.2401, 0.2401], ["Sb", "3c", 0, 0.5, 0.5], ["As", "1a", 0, 0, 0]], "starting_structure": "an ordered model of a disordered alloy, made by putting other elements into a structure from the Materials Project or the Crystallography Open Database and relaxing it with the learned potential PET-OMat"}, "defect_in_r²SCAN+rVV10": {"supercell_vectors_Å": [[-6.035, -6.035, 6.035], [-6.035, 6.035, 6.035], [-6.035, 0.0, -12.07]], "the_16_nearest_atoms_from_the_guest_by_charge_Å": {"-1": [["As", -1.35, -1.34, -1.35], ["Sb", 1.46, 1.47, -1.32], ["Sb", -1.33, 1.47, 1.46], ["Sb", 1.46, -1.33, 1.47], ["Al", -0.01, -2.84, -2.84], ["Al", -2.84, -2.84, -0.02], ["Al", -2.85, -0.01, -2.84], ["Al", 3.1, -2.84, 0.03], ["Al", 0.02, -2.84, 3.1], ["Al", 3.1, 0.05, -2.86], ["Al", 0.04, 3.11, -2.85], ["Al", -2.85, 0.05, 3.11], ["Al", -2.85, 3.11, 0.04], ["Al", 3.1, -0.02, 3.1], ["Al", 3.1, 3.11, -0.04], ["Al", -0.04, 3.11, 3.11]]}}}, "notes": {"on all the methods": ["Charges from +1 to −1 were calculated, in a supercell of 48 atoms whose images lie 10.5 Å apart. There, at one mean-value k-point, away from Γ, VASP relaxed 15 defect structures with PBEsol, and then, with r²SCAN+rVV10, the best at each charge that the defect held. A relaxation stops, often at its first step in the second functional, once it is predicted to gain under 4 meV more in the first or 8 meV in the second (16 after its first step), and that gain is counted. One that runs out of steps may have up to 50 meV left. The size correction (after Kumagai and Oba) uses a static permittivity of 11.3. Of the structures in PBEsol, 4 began from random distortions, at a charge of −1. Where PBEsol left other forms near the best there, the lowest few were relaxed in r²SCAN+rVV10 too. That stage found no clearly lower state that is counted.", "Only the nearest neighbours are listed, so longer bonds may be left out.", "Every value leaves out spin–orbit coupling, which in r²SCAN+rVV10 narrows the host's gap by 0.18 eV (16%).", "The host was relaxed with its symmetry kept. On a coarser k-mesh that both codes took, VASP's gap with the supercell's PAW files differs from our DFT code's in HSE06 by +0.018 eV (+1.3%), and in DD-RSH-CAM by +0.088 eV (+6.0%). The conduction-band bottom is set by our DFT code's gap, so depths below it from VASP's cells would change by as much against VASP's own.", "DD-RSH-CAM's share of exact exchange comes from the electronic permittivity in r²SCAN, and wasn't made self-consistent. Fitted to the screening in the random-phase approximation on r²SCAN's bands, its inverse range is 1.16 Å⁻¹.", "The search can still miss a lower structure. In 91 settled defects of a random sample, twelve further random starting structures at each charge that they held lowered the least energy at some Fermi level by over 0.1 eV in 11, in r²SCAN's first supercell. The median of those falls was 0.4 eV (17% of the gap), and the largest 1.9 eV. Counting unstable charges too, 27 of 424 states fell by over 0.1 eV. This record's values include no such further random structures.", "To scale any error here, 0.1 eV is 7% of this crystal's gap in HSE06. The tests and other runs of ours that the methods' notes cite mostly used earlier builds of the programs."], "on r²SCAN+rVV10": ["Aligned by the mean electrostatic potential, HSE06's valence-band top lies 0.26 eV below r²SCAN+rVV10's, and its conduction-band bottom 0.04 eV above r²SCAN+rVV10's, whose gap is 1.13 eV with the supercell's settings. Unless it is said below, a deep level stays put while those edges move, so its depth changes by that edge's shift.", "With r²SCAN+rVV10, VASP also relaxed the states that are stable or nearly so in a larger supercell, of 96 atoms whose images lie 14.8 Å apart, and corrected them likewise. That changed their energies by −0.01 eV at −1. In that cell they and the perfect crystal were last relaxed with four k-points in place of one, which by itself changed their energies by up to 0.01 eV. The results include those changes, while the structures are the first cell's. Any other charge takes the change of the nearest one that was repeated. Counting from the valence-band top, the first cell alone gave (0/−1) shallow, about 0.059 eV from the valence-band top by a hydrogen-like model.", "The level (0/−1) is shallow: no deeper state of its hole was found by a search that began in PBEsol, and a hydrogen-like model with a calculated band mass of 0.55 free-electron masses binds it by roughly 0.059 eV.", "At a charge of −1, it has 1 As at 2.33 Å and 3 Sb at 2.46 Å, where Al had 1 As at 2.51 Å and 3 Sb at 2.65 Å.", "These energies put the crystal 26 meV per atom above its competing phases of other formulas, which is within the functional's error, so it is taken as level with them, which narrows the chemical potentials' range or fixes them.", "With the Fermi level less than 0.40 eV below the conduction-band bottom its energy is below zero, so it would form until it had pushed the Fermi level back.", "The chemical potentials rest on energies at 0 K in r²SCAN+rVV10, by our DFT code, of the elements, the host and any competing phases, each relaxed within its symmetry and searched for lower magnetic states in small cells. Those phases were picked from lists of known and predicted crystals by earlier calculations and learned potentials' estimates, so one may have been missed. Unmeasured cells that seem to be only the host with a little of the guest weren't counted."], "on HSE06": ["Our DFT code then relaxed the perfect cell and two of the defect's structures in HSE06, on the same lattice but without dispersion forces. The perfect cell's atoms moved by up to 0.01 Å, which gained 0.00 eV, and the defect's structures were given the same moves beforehand. The valence-band top and the gap of 1.42 eV are HSE06's by our DFT code for the crystal's own cell, whose atoms were relaxed likewise, but on a k-mesh and with its symmetry kept. That hardly changed the gap.", "At each structure's end our DFT code searched for a lower electronic state, with the net spin free. The atoms were held in that search, so it can miss a state that is lower only once they have moved. For the states that count it found none more than 0.03 eV lower.", "With r²SCAN+rVV10, VASP also relaxed the states that are stable or nearly so in a larger supercell, of 96 atoms whose images lie 14.8 Å apart, and corrected them likewise. That changed their energies by −0.01 eV at −1. In that cell they and the perfect crystal were last relaxed with four k-points in place of one, which by itself changed their energies by up to 0.01 eV. HSE06 wasn't run in that cell, and its energies at those charges are given the same changes. Any other charge takes the change of the nearest one that was repeated.", "As the Fermi level rises through the gap, the defect's charge goes from 0 to −1. (0/−1) is shallow: no deeper state of its hole was found, and a hydrogen-like model with a calculated band mass of 0.55 free-electron masses binds it by roughly 0.059 eV. No positive state was found to be stable in the gap.", "Counting from the valence-band top, the study from r²SCAN+rVV10's energies, in the same gap, has (0/−1) shallow, about 0.059 eV from the valence-band top by a hydrogen-like model.", "At a charge of −1, it has 1 As at 2.33 Å and 3 Sb at 2.46 Å, where Al had 1 As at 2.52 Å and 3 Sb at 2.65 Å.", "The defect's own relaxation in HSE06 gained 0.01 eV at 0 and 0.00 eV at −1.", "A shallow level's depth isn't the hybrid's own, since the model takes the mass and permittivity that the study in r²SCAN used."], "on DD-RSH-CAM": ["Our DFT code then relaxed the perfect cell and two of the defect's structures in DD-RSH-CAM, on the same lattice but without dispersion forces. The perfect cell's atoms hardly moved. The valence-band top and the gap of 1.47 eV are DD-RSH-CAM's by our DFT code for the crystal's own cell, whose atoms were relaxed likewise, but on a k-mesh and with its symmetry kept. That hardly changed the gap. DD-RSH-CAM's share of exact exchange falls from 100% at short range to 10% at long range, which is the inverse of the crystal's electronic permittivity, and is half way between at 0.4 Å.", "At each structure's end our DFT code searched for a lower electronic state, with the net spin free. The atoms were held in that search, so it can miss a state that is lower only once they have moved. For the states that count it found none more than 0.03 eV lower.", "With r²SCAN+rVV10, VASP also relaxed the states that are stable or nearly so in a larger supercell, of 96 atoms whose images lie 14.8 Å apart, and corrected them likewise. That changed their energies by −0.01 eV at −1. In that cell they and the perfect crystal were last relaxed with four k-points in place of one, which by itself changed their energies by up to 0.01 eV. DD-RSH-CAM wasn't run in that cell, and its energies at those charges are given the same changes. Any other charge takes the change of the nearest one that was repeated.", "As the Fermi level rises through the gap, the defect's charge goes from 0 to −1. (0/−1) is shallow: no deeper state of its hole was found, and a hydrogen-like model with a calculated band mass of 0.55 free-electron masses binds it by roughly 0.059 eV. No positive state was found to be stable in the gap.", "Counting from the valence-band top, the study from r²SCAN+rVV10's energies, in HSE06's gap of 1.4 eV, has (0/−1) shallow, about 0.059 eV from the valence-band top by a hydrogen-like model.", "At a charge of −1, it has 1 As at 2.33 Å and 3 Sb at 2.46 Å, where Al had 1 As at 2.51 Å and 3 Sb at 2.65 Å.", "In DD-RSH-CAM some of the charge is in a band at a charge of 0, so that state is left out.", "The defect's own relaxation in DD-RSH-CAM gained 0.00 eV at −1.", "These further numbers aren't settled. A state at a charge of 0 isn't counted, since some of the charge is in a band. If it is counted, then by DD-RSH-CAM's own states, at 0 and −1, (0/−1) lies 0.11 eV inside the valence band. The energy of so spread a hole depends on the cell. At its one k-point, the perfect crystal's highest filled level lies 0.53 eV below the valence-band top, and the hole gains up to 0.17 eV by exchange with itself.", "A shallow level's depth isn't the hybrid's own, since the model takes the mass and permittivity that the study in r²SCAN used."]}, "run_times": ["HSE06 single point, with a search for lower states, in our DFT code (48 atoms): 87 s on 8 vCPUs (AMD EPYC).", "HSE06 relaxation, with a search for lower states, in our DFT code (48 atoms): 15 s on one H200.", "HSE06 band edges of the host in our DFT code (8 atoms): 7 s on 16 vCPUs (AMD EPYC).", "HSE06 relaxation of the host's own cell in our DFT code (8 atoms): 12 s on 8 vCPUs (Intel Xeon).", "HSE06 band edges of the host in our DFT code (8 atoms): 7 s on 8 vCPUs (AMD EPYC).", "HSE06 relaxation, with a search for lower states, in our DFT code, 2 runs (48 atoms): 161 to 422 s each on 8 vCPUs (Intel Xeon).", "DD-RSH-CAM single point, with a search for lower states, in our DFT code (48 atoms): 124 s on 8 vCPUs (AMD EPYC).", "DD-RSH-CAM relaxation, with a search for lower states, in our DFT code, 3 runs (48 atoms): 78 to 345 s each on 8 vCPUs (AMD EPYC).", "DD-RSH-CAM band edges of the host in our DFT code (8 atoms): 8 s on 16 vCPUs (AMD EPYC).", "DD-RSH-CAM relaxation of the host's own cell in our DFT code (8 atoms): 22 s on 8 vCPUs (Intel Xeon).", "DD-RSH-CAM band edges of the host in our DFT code (8 atoms): 44 s on 8 vCPUs (Intel Xeon).", "HSE06 single point of a reference in our DFT code, 2 runs (1 to 2 atoms): 11 to 12 s each on 8 vCPUs (AMD EPYC).", "r²SCAN+rVV10 single point, with a search for lower states, in our DFT code, 2 runs (48 atoms): 51 to 94 s each on 8 vCPUs (AMD EPYC, Intel Xeon).", "r²SCAN+rVV10 single point of a reference in our DFT code, 2 runs (1 to 2 atoms): 4 to 5 s each on 8 vCPUs (AMD EPYC, Intel Xeon)."]}